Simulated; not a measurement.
{"formula": "Au8In2Ga", "space_group": "Immm", "property": "orbital make-up of the electronic states", "method": {"name": "r²SCAN, with Löwdin's projections of the states", "program": "our DFT code", "known_error": "In our tests on 61 crystals, our DFT code and VASP agreed within 0.05 eV on a centre and 1 point on a share nine times in ten, but another choice of orbitals often changes a share by 10 to 60% of itself, and typically moves a centre by 0.1 eV, or by 0.3 for an early metal's d and 0.7 for a metal's p."}, "notes": ["Our DFT code projects the states on free atoms' orbitals, made orthogonal by Löwdin's method, and our own script averages over energy, so counts and shares are approximate.", "A shell's centre is the mean energy of the middle 80% of its filled states, over all its element's atoms, and its marks are the means around their 10% and 90% points. Its count includes its share of the bonds, so a formally empty shell has one too.", "Energies are from the Fermi level, and states are counted down to −12 eV, or −17 for In 5s, In 5p, Ga 4s and Ga 4p. A shell may have gaps between its marks, so its centre is a mean and needn't be a level. Weight in a distant band can pull a mark far out, and the centre too.", "Densities of states are of both spins, and are converged to about 5%, except beside narrow peaks and in dips. Those at the Fermi level are averaged over about 0.1 eV, so beside a steep edge they take in its tail.", "The rest of the states lies in shells that aren't named, such as most elements' outer s, or in no orbital, as between the atoms. Most metals' empty p shells aren't projected on, so their neighbours' counts and shares take in part of that weight.", "These states are calculated without spin–orbit coupling, which would split Au 5d and In 5p."], "caution": "The crystal's structure or ground state is in some doubt; see the notes after the results.", "structure": {"cell": {"a": 4.58, "b": 6.641, "c": 13.468}, "sites": [["Au", "4g", 0, 0.24, 0], ["Au", "4i", 0, 0, 0.1866], ["Au", "8l", 0, 0.2338, 0.3648], ["In", "4j", 0.5, 0, 0.3241], ["Ga", "2b", 0, 0.5, 0.5]], "relaxed_in": "r²SCAN", "starting_structure": "a calculated one from the Alexandria database"}, "values": {"filled_shells": {"Au 5d": {"electrons_per_atom": 9.7, "centre_eV": -4.76, "lower_mark_eV": -6.4, "upper_mark_eV": -3.1}, "In 5s": {"electrons_per_atom": 1.3, "centre_eV": -6.36, "lower_mark_eV": -9.0, "upper_mark_eV": -1.2}, "In 5p": {"electrons_per_atom": 2.4, "centre_eV": -4.03, "lower_mark_eV": -7.5, "upper_mark_eV": -0.6}, "Ga 4s": {"electrons_per_atom": 1.3, "centre_eV": -7.52, "lower_mark_eV": -10.0, "upper_mark_eV": -1.6}, "Ga 4p": {"electrons_per_atom": 2.6, "centre_eV": -4.32, "lower_mark_eV": -7.5, "upper_mark_eV": -0.8}}, "states_at_the_fermi_level_per_eV_per_atom": 0.28, "mean_states_per_eV_per_atom_in_ranges_from_the_fermi_level": {"−1.5 to 0 eV": 0.28, "−0.3 to 0 eV": 0.27, "0 to 0.3 eV": 0.29, "0 to 1.5 eV": 0.26}, "shares_at_the_fermi_level_percent": {"In 5p": 27, "Au 5d": 23, "Ga 4p": 10, "In 5s": 8, "Ga 4s": 4, "the rest": 29}, "states_at_the_fermi_level_per_eV_per_atom_of_its_element": {"Au 5d": 0.086, "In 5s": 0.12, "In 5p": 0.41, "Ga 4s": 0.12, "Ga 4p": 0.31}}, "ground_state": {"method": "r²SCAN", "program": "our DFT code", "energy_above_hull_meV_per_atom": 23, "magnetic_order": "none"}, "notes_on_the_results": {"notes": ["Within 1.5 eV of the Fermi level the density of states, per eV and atom and averaged over about 0.1 eV, is highest (0.34) at the lower end of that range. Within 1.5 eV of the Fermi level it is lowest (0.23) at +0.85 eV.", "The remaining notes are on the crystal's structure and ground state.", "Started from a learned potential's guess instead, DFT relaxes the crystal into another form, with space group Immm and 19.02 Å³ per atom, which is 4 meV per atom lower."]}, "run_times": {"this_property": ["Our DFT code, r²SCAN single point with density of states (11 atoms, 8×8×8 k-mesh, 15×15×15 k-mesh for the density of states): 63 s on 16 vCPUs (AMD EPYC)."]}}